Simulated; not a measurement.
{"formula": "Ag2FeSnS4", "space_group": "I-42m", "property": "band gap and magnetic moments under pressure", "method": {"name": "r²SCAN, from cells of slightly less and more volume with the shape and atoms relaxed, at 0 K", "program": "dft", "known_error": "In our tests of r²SCAN on nine mostly stiff crystals without moments, the gap's dE/d ln V was on average 1.0 eV from the measured one and its dE/dP 7 meV per GPa, though a soft crystal's error per GPa can be many times that, and those tests say nothing of a magnet's slopes."}, "notes": ["The slopes leave out spin–orbit coupling, which can change them.", "The remaining notes are on the crystal's structure and ground state.", "r²SCAN can choose the wrong magnetic order, or give one to a crystal that really has none."], "caution": "Some of these results are doubtful; see the notes after them.", "values": {"gap_slope_with_pressure_meV_per_GPa": 31.3, "gap_slope_with_log_volume_eV": -1.92, "least_direct_gap_slope_with_log_volume_eV": -0.62, "log_moment_slope_with_log_volume": 0.15, "hydrostatic_bulk_modulus_GPa": 61.2}, "structure": {"cell": {"a": 5.542, "c": 11.906}, "sites": [["Ag", "4d", 0, 0.5, 0.25], ["Fe", "2a", 0, 0, 0], ["Sn", "2b", 0, 0, 0.5], ["S", "8i", 0.2407, 0.2407, 0.1139]], "relaxed_in": "r²SCAN", "starting_structure": "a calculated one from the Materials Project"}, "ground_state": {"method": "r²SCAN", "program": "dft", "energy_above_hull_meV_per_atom": 26, "band_gap_eV": 0.68, "band_gap_with_spin_orbit_eV": 0.67, "magnetic_order": "antiferromagnetic"}, "notes_on_the_results": {"notes": ["With 2% less and more volume (steps of 0.02 in ln V), and the shape and atoms relaxed, in the same magnetic order, the pressure changes by +1.28 and −1.17 GPa, which is a bulk modulus of 61.2 GPa. Each 1% of volume changes a by 0.35% and c by 0.30%.", "The r²SCAN gap changes by +40 meV when squeezed and by −37 meV when stretched, so dE/d ln V is −1.92 eV and dE/dP is 31.3 meV per GPa.", "The least direct gap changes by +13 meV when squeezed and by −12 meV when stretched, so its dE/d ln V is −0.62 eV and its dE/dP is 10.2 meV per GPa.", "The integral of the spin density's size, which is 0.50 μB per atom, changes by −0.31% when squeezed and by +0.29% when stretched, so d ln m/d ln V is 0.15.", "A slope of under 1 eV in the volume is within the method's error, so even its sign is unsure.", "The remaining notes are on the crystal's structure and ground state.", "Without a U, the gap in r²SCAN of a compound with moments on an open d shell can be several times too narrow."]}, "run_times": {"this_property": ["r²SCAN relaxation in a fixed cell, 7 runs (16 atoms, 120 k-points, spin-polarised): from 29 s (2 steps) to 63 s (5 steps) on 16 vCPUs (AMD EPYC), summing to 4.7 min.", "r²SCAN single point with band energies, 3 runs (16 atoms, 120 k-points, spin-polarised): from 27 s to 33 s (both of those: bands at 43 k-points) on 16 vCPUs (AMD EPYC), summing to 92 s.", "Together these used 1.7 vCPU-hours."]}}